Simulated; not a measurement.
{"molecule": "CF2ClI", "what": "The cross section and rate for the ionisation of chlorodifluoroiodomethane by electrons, with its polarisability, in the gas", "formula": "CClF2I", "about": "Each species is calculated as one molecule in vacuum, in its lowest form found. Molecules are chosen to fill series, and some have never been made.", "series": ["The ions of CClIX2, in the gas", "The ions of CF2IX, in the gas", "The ions of CF2ClX, in the gas", "The ions of CFₙClI, in the gas"], "method": {"structure": "The lowest form found of the neutral, a singlet, from starts that the learned potential OrbMol-v2 proposed. It was relaxed in ωB97X-D3(BJ), in PySCF.", "cross_section": "The binary-encounter-Bethe (BEB) model of Kim and Rudd (Phys. Rev. A 50, 3954), a formula with no fitted constant, on the binding and kinetic energies of Hartree–Fock orbitals from PySCF 2.15.1. Those are in def2-TZVP. The level with the largest share (92%) of the orbital that ωB97X-D3(BJ)'s ion lacks is moved to ωB97M-V's vertical ionisation energy, as is any that lies above that, and the others keep Hartree–Fock's energies, which are often too deep. The rates depend strongly on those levels, so they're rougher than the peak. It's the total over all the ions that a collision gives, but leaves out excitation followed by autoionisation. Orbitals of like energies are listed together. Atoms beyond Ne have that basis uncontracted, and SBKJC core potentials, after Huo and Kim (Chem. Phys. Lett. 319, 576). Ionisation from those cores is left out.", "on_G₀W₀'s_levels": "The same sum, on ωB97X-D3(BJ)'s orbitals in that basis, with their binding energies from PySCF's G₀W₀ (density-fitted, by analytic continuation), and with no level moved. Each estimates a band of the photoelectron spectrum, without spin–orbit coupling, though beyond about 20 eV a real band often breaks up into satellites. Levels that DFT puts deeper than 40 eV only keep DFT's energies, and are marked so. A level's make-up is Löwdin's, in the free atoms' orbitals.", "dipole_and_polarisability": "ωB97M-V without its VV10 term, in PySCF, with all electrons in x2c-TZVPPall and diffuse functions. The polarisability is the electronic part alone, from the dipole in small static fields."}, "checks_against_measurements": ["On 13 measured peak cross sections of main-group molecules (etchants, CO2 and halides of Si, Ga, Ge and Sn), BEB on Hartree–Fock's levels is off by a mean of 1.54 Å² (20.6%), and it misses the limits that were set beforehand (20% in values, 50% in their differences, and 85% of those with the right sign). Its mean signed error is -9.8%, and its largest is 3.71 Å². Its differences between related molecules are 38% off, and 10 of the 11 that are clearly not zero have the right sign. On those 13, BEB on G₀W₀'s levels is off by 22.7%, and misses the limits too. On 7 more (alcohols, oxides of nitrogen and C2H2), which are too few to judge, the two are off by 12.5% and 20.6%, or 16.1% and 19.5% with a rough value for SiMe4.", "The rates, and the cross sections away from the peak, aren't checked.", "On 240 measured photoelectron bands up to 20 eV, of 50 small closed-shell molecules with no metal (matched in order), G₀W₀ is off by a mean of 0.24 eV (1.6%) and at most 1.0 eV, which passes the limit of 3% that was set beforehand. On 58 measured first bands of closed shells, many with heavy atoms, G₀W₀ is off by a mean of 0.15 eV (1.3%) and at most 0.5 eV, which passes the limit of 3% that was set beforehand. Radicals' aren't checked.", "On 16 measured polarisabilities (of hydrides, halides, three metallocenes and OsO4), ωB97M-V is off by a mean of 0.31 Å³ (3.6%), which passes the limit of 6% that was set beforehand, as do its trends. It had no case like this one, so this counts as unchecked."], "vertical_ionisation_energy_eV": {"ωB97M-V": 10.17, "PBE0-D3(BJ)": 10.09, "r²SCAN-D4": 10.0, "B2GP-PLYP-D3(BJ)": 10.18, "CCSD(T)": 10.24}, "Hartree–Fock_orbitals_[binding_eV,kinetic_eV,electrons]": [[10.8, 15.2, 2, "moved to the ionisation energy"], [10.9, 15.1, 2], [13.0, 30.4, 2], [13.6, 27.9, 2], [14.4, 36.9, 2], [17.3, 53.3, 2], [18.5, 92.2, 2], [19.4, 86.7, 2], [21.0, 63.6, 2], [21.5, 64.1, 2], [22.2, 76.6, 2], [24.6, 50.5, 2], [26.9, 37.6, 2], [32.1, 24.1, 2], [45.0, 105.4, 2], [46.9, 94.5, 2], [313.8, 436.6, 2], [717.3, 1013.4, 4]], "BEB_cross_section_Å²": {"12 eV": 0.503, "15 eV": 1.74, "20 eV": 3.9, "30 eV": 7.11, "50 eV": 9.9, "70 eV": 10.6, "100 eV": 10.4, "200 eV": 8.47, "500 eV": 5.1, "1000 eV": 3.13}, "its_peak": {"eV": 78, "Å²": 10.6}, "BEB_rate_coefficient_for_Maxwellian_electrons_m³_per_s": {"kT = 2 eV": {"value": 2.7e-16, "with_the_methods'_highest_and_lowest_ionisation_energies": [2.6e-16, 2.9e-16]}, "kT = 3 eV": {"value": 2.2e-15, "with_the_methods'_highest_and_lowest_ionisation_energies": [2.2e-15, 2.3e-15]}, "kT = 5 eV": {"value": 1.4e-14, "with_the_methods'_highest_and_lowest_ionisation_energies": [1.4e-14, 1.5e-14]}, "kT = 10 eV": {"value": 7.3e-14, "with_the_methods'_highest_and_lowest_ionisation_energies": [7.3e-14, 7.4e-14]}}, "on_G₀W₀'s_levels": {"G₀W₀_levels_[binding_eV,kinetic_eV,electrons,make-up]": [[10.5, 16.4, 4, "92% I 5p"], [12.3, 32.9, 2, "47% Cl 3p, 30% I 5p"], [12.8, 31.6, 2, "89% Cl 3p"], [13.4, 44.0, 2, "50% Cl 3p, 27% F 2p"], [15.8, 65.5, 2, "61% F 2p, 23% Cl 3p"], [16.0, 91.5, 2, "96% F 2p"], [16.7, 85.6, 2, "96% F 2p"], [18.5, 56.3, 2, "56% F 2p"], [19.1, 53.8, 2, "47% F 2p, 20% Cl 3p"], [20.1, 78.6, 2, "74% F 2p"], [22.1, 61.8, 2, "45% F 2p, 22% I 5s"], [23.5, 26.1, 2, "51% I 5s"], [27.4, 24.6, 2, "62% Cl 3s"], [38.6, 105.9, 2, "82% F 2s"], [40.4, 92.8, 2, "71% F 2s"], [287.2, 436.1, 2, "100% C 1s", "DFT's"], [675.4, 1012.8, 4, "100% F 1s", "DFT's"]], "BEB_cross_section_Å²": {"12 eV": 0.477, "15 eV": 1.87, "20 eV": 4.28, "30 eV": 7.93, "50 eV": 11.0, "70 eV": 11.7, "100 eV": 11.5, "200 eV": 9.35, "500 eV": 5.61, "1000 eV": 3.44}, "its_peak": {"eV": 77, "Å²": 11.8}, "BEB_rate_coefficient_for_Maxwellian_electrons_m³_per_s": {"kT = 2 eV": 2.8e-16, "kT = 3 eV": 2.4e-15, "kT = 5 eV": 1.6e-14, "kT = 10 eV": 8.1e-14}, "agreement": "Its first level, at 10.49 eV, is within 1% of ωB97M-V's vertical ionisation energy without its spin–orbit shift. Its peak is 11% above that on Hartree–Fock's levels, and its rate at kT = 3 eV is 7% above theirs."}, "in_ωB97M-V": {"dipole_moment_D": 0.87, "mean_polarisability_Å³": 9.52}, "atoms_in_ωB97X-D3(BJ)_Å": "C 0.000 0.000 0.000; F -0.956 -0.016 -0.935; F -0.516 0.563 1.098; Cl 1.348 0.970 -0.568; I 0.598 -1.999 0.441", "run_times": ["ωB97X-D3(BJ) relaxations of a neutral species, with its vibrations, and its single points in four functionals and with spin–orbit coupling, and its ions at that structure, its Hartree–Fock orbitals and its dipole in small fields, in PySCF (5 atoms): 318 s on 4 vCPUs (AMD EPYC).", "ωB97X-D3(BJ) single points of a neutral and its cation, with the neutral's Hartree–Fock orbitals and G0W0 levels, in PySCF (5 atoms): 56 s on 4 vCPUs (AMD EPYC)."]}